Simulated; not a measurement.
{"formula": "NiNp3O10", "space_group": "P-1", "property": "Mössbauer parameters", "of": {"nucleus": "237Np"}, "method": {"name": "r²SCAN", "program": "dft", "known_error": "In our tests its isomer shifts missed 6 measured ones by 6 mm/s on average, of a range of 92."}, "notes": ["The parameters are for atoms at rest. They are calculated with harder PAW data than usual. Velocities are for the γ ray of 59.54 keV. They are calculated without the U, on the structure and in the magnetic order that r²SCAN+U gave. The coupling is eQVzz, for the ground level's tabulated quadrupole moment Q of +3886 mb (Stone, IAEA, INDC(NDS)-0833, 2021). A site's number counts its element's sites in the structure's order.", "The isomer shift is against NpAl₂, from the density at the nucleus by a straight line that is fitted to the measured shifts of 6 sites. So few sites, of which only one is in a metal, make the known error itself unsure. The one of Np(VI) was missed by 16 mm/s when it was left out of the fit. We haven't compared this nucleus's calculated couplings with measured ones.", "Spin–orbit coupling is left out, which can move the gradients at and beside Np. In our tests it moved some heavy elements' by next to nothing, and Bi's in Bi₂Se₃ by over half.", "The gradients are those of the magnetic state, whose order, uneven filling of the orbitals or slight distortion can give a site a gradient or an asymmetry that the structure's symmetry forbids.", "The remaining notes are on the crystal's structure and ground state.", "The ground state's moments on neptunium are the spins alone, without the orbital moments that spin–orbit coupling brings. The real moments on neptunium, and their order, may be quite different, or they may vanish.", "In our tests on oxides, the gap in r²SCAN with a U missed measured ones by 0.5 eV on average, and was about as often too wide as too narrow.", "With spin–orbit coupling a gap in r²SCAN+U is usually too narrow, so it needn't be nearer the real one than the gap without.", "r²SCAN+U can choose the wrong magnetic order, or give one to a crystal that really has none."], "caution": "The crystal's structure or ground state is in some doubt; see the notes after the results.", "values": {"sites": {"Np1": {"isomer_shift_mm_per_s": -56, "quadrupole_coupling_mm_per_s": null}, "Np2": {"isomer_shift_mm_per_s": -50, "quadrupole_coupling_mm_per_s": null}}, "mean_isomer_shift_mm_per_s": -52}, "structure": {"cell": {"a": 5.477, "b": 5.518, "c": 7.52, "alpha": 71.12, "beta": 70.31, "gamma": 73.02}, "sites": [["Ni", "1a", 0, 0, 0], ["Np", "1b", 0, 0, 0.5], ["Np", "2i", 0.4758, 0.5468, 0.2281], ["O", "2i", 0.0804, 0.9215, 0.255], ["O", "2i", 0.2301, 0.3355, 0.3469], ["O", "2i", 0.2854, 0.243, 0.8748], ["O", "2i", 0.3088, 0.6945, 0.9617], ["O", "2i", 0.3211, 0.7174, 0.5283]], "relaxed_in": "r²SCAN+U (U = 2.4 eV on Ni and 1 eV on Np)", "starting_structure": "a guess, made by putting other elements into another crystal's structure, and relaxing or resizing it with learned potentials"}, "ground_state": {"method": "r²SCAN+U", "program": "dft", "energy_above_hull_meV_per_atom": 0, "magnetic_order": "antiferromagnetic"}, "notes_on_the_results": {"notes": ["At Np1 the calculation gives a quadrupole coupling eQVzz of −59.48 mm/s, from Vzz = −30.4 at 77° to its shortest bond (to O) and η = 0.90, with Vzz in 10²¹ V/m².", "At Np2 the calculation gives a quadrupole coupling eQVzz of +124.57 mm/s, from Vzz = +63.7 towards a neighbouring O and η = 0.54, with Vzz in 10²¹ V/m².", "No quadrupole coupling is given as a value, since the f shell may be partly filled, and this calculation can't be relied on for which of its orbitals are filled.", "No hyperfine field is given, since at Np it usually comes mostly from the 5f electrons' orbital moment, which needs spin–orbit coupling.", "The remaining notes are on the crystal's structure and ground state.", "The electrons with a U may settle in several states, and this is the lowest that a search found in this cell."]}, "run_times": {"this_property": ["r²SCAN single point, 2 runs (28 atoms, spin-polarised): 55 s (24 k-points) and 94 s (120 k-points) on 16 vCPUs.", "r²SCAN single point with electric field gradients (28 atoms, 120 k-points, spin-polarised, 800 eV cutoff): 8.7 min on 16 vCPUs (Intel Xeon).", "Together these used 3.0 vCPU-hours."]}}